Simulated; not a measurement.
{"formula": "Al2VBr8", "space_group": "C2/m", "property": "magnetic ground state among collinear orders", "method": {"name": "r²SCAN+U+rVV10 (U = 1 eV on V)", "program": "dft", "known_error": "On oxides and halides with a U in our tests, it told rightly whether a magnet has a net moment or is an antiferromagnet in 158 of 184, missed measured ordered moments by 0.3 μB on average, and gave an order to 10 of 11 that really have none. Its competing phases and elements may have used any of our builds. Put on one zero, their energies agreed within 0.13 meV per atom in nine of ten, but about one magnetic run in fifty ended in another state."}, "notes": ["The moments are spins alone, and a site's is that within a sphere whose radius is about 0.4 of its atom's shortest bond.", "In our tests on five chlorides and bromides, the gap in r²SCAN with a U was up to 1.5 eV too narrow."], "caution": "Some of these results are doubtful; see the notes after them.", "values": {"magnetic_order": "antiferromagnetic", "kind_of_order_is_decided_in_this_method": true, "net_moment_μB_per_formula_unit": 0.0, "site_moments_μB": {"V": [2.59, -2.59]}, "list_of_orders": [{"order": "the ground state's order (spins opposed in all of the V–V pairs at 6.26 Å and all at 7.75 Å)", "energy_meV_per_magnetic_atom": -0.9}, {"order": "spins opposed in all of the V–V pairs at 6.26 Å and half at 7.75 Å", "energy_meV_per_magnetic_atom": -0.9}, {"order": "spins opposed in all of the V–V pairs at 6.26 Å and none at 7.75 Å", "energy_meV_per_magnetic_atom": -0.8}, {"order": "spins opposed in none of the V–V pairs at 6.26 Å and all at 7.75 Å", "energy_meV_per_magnetic_atom": -0.2}, {"order": "parallel spins", "energy_meV_per_magnetic_atom": 0}]}, "structure": {"cell": {"a": 13.254, "b": 8.034, "c": 6.258, "beta": 93.37}, "sites": [["Al", "4i", 0.1754, 0, 0.6249], ["V", "2a", 0, 0, 0], ["Br", "4i", 0.1708, 0, 0.252], ["Br", "4i", 0.3406, 0, 0.7366], ["Br", "8j", 0.0857, 0.2244, 0.7585]], "relaxed_in": "r²SCAN+U+rVV10 (U = 1 eV on V)", "starting_structure": "a calculated one from the Open Quantum Materials Database"}, "ground_state": {"method": "r²SCAN+U+rVV10", "program": "dft", "energy_above_hull_meV_per_atom": 7}, "notes_on_the_results": {"notes": ["By their coarse meshes of k-points, the list's energies can be several meV off.", "The lowest orders that were compared lie within 1 meV per magnetic atom of each other, so in this method the crystal would order only below about 10 K, if at all, unless other pairs of spins couple more strongly.", "The crystal's relaxation moved far from the starting structure.", "The crystal lies 7 meV per atom above another structure of this formula, one built by analogy with a form of Al₂VCl₈, in space group C2/c.", "Spins are opposed in all of the V–V pairs at 6.26 Å and in all at 7.75 Å. With its spins parallel, the net moment is 3.00 μB per formula unit, which counts the spin outside the spheres too.", "This is the lowest state found from 11 collinear starts. The list's distances and energies, per V, are from rougher runs with fewer k-points, on the structure relaxed from parallel spins. With the full k-points, and relaxed only where that promised a gain, this state lies 0.9 meV per V below parallel spins. Relaxing this order promised next to no gain, so its structure is the one to which the parallel start relaxed. The list leaves out further states, from −0.1 up."]}}